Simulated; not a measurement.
{"formula": "C9H9N3O6RbS2V", "space_group": "P-1", "property": "magnetic ground state among collinear orders", "method": {"name": "r²SCAN+rVV10", "program": "dft", "known_error": "On insulators without a U in our tests, it told rightly whether a magnet has a net moment or is an antiferromagnet in 124 of 135, missed measured ordered moments by 0.4 μB on average, and gave an order to 9 of 22 that really have none. Its competing phases and elements may have used one too. Put on one zero, their energies agreed within 0.13 meV per atom in nine of ten, but about one magnetic run in fifty ended in another state."}, "notes": ["The gap in r²SCAN+rVV10 is typically 20 to 30% too narrow, by our tests."], "structure": {"cell": {"a": 7.368, "b": 8.261, "c": 12.437, "alpha": 92.29, "beta": 91.66, "gamma": 107.65}, "sites": [["Rb", "2i", 0.1938, 0.3628, 0.4384], ["V", "2i", 0.3285, 0.1685, 0.2093], ["C", "2i", 0.0984, 0.7848, 0.237], ["C", "2i", 0.1386, 0.537, 0.8179], ["C", "2i", 0.1954, 0.9499, 0.9931], ["C", "2i", 0.2816, 0.0808, 0.8222], ["C", "2i", 0.3074, 0.0878, 0.9343], ["C", "2i", 0.3944, 0.211, 0.7643], ["C", "2i", 0.4361, 0.644, 0.0756], ["C", "2i", 0.4502, 0.2279, 0.9865], ["C", "2i", 0.4643, 0.6511, 0.1854], ["O", "2i", 0.1539, 0.2489, 0.2049], ["O", "2i", 0.217, 0.6985, 0.5538], ["O", "2i", 0.2392, 0.0892, 0.604], ["O", "2i", 0.4716, 0.3235, 0.5998], ["O", "2i", 0.4816, 0.2728, 0.3062], ["O", "2i", 0.4816, 0.2394, 0.0905], ["N", "2i", 0.0874, 0.7936, 0.1332], ["N", "2i", 0.1995, 0.9454, 0.0977], ["N", "2i", 0.3666, 0.2066, 0.6493], ["H", "2i", 0.0312, 0.5474, 0.8736], ["H", "2i", 0.1009, 0.8401, 0.947], ["H", "2i", 0.173, 0.9754, 0.7811], ["H", "2i", 0.2095, 0.6595, 0.7855], ["H", "2i", 0.2443, 0.4882, 0.8562], ["H", "2i", 0.2553, 0.7928, 0.5072], ["H", "2i", 0.3285, 0.7148, 0.6033], ["H", "2i", 0.3262, 0.5396, 0.0351], ["H", "2i", 0.379, 0.5514, 0.2327], ["S", "2i", 0.0267, 0.4, 0.7036], ["S", "2i", 0.2379, 0.9427, 0.3264]], "relaxed_in": "r²SCAN+rVV10", "starting_structure": "a measured one from the Crystallography Open Database"}, "values": {"magnetic_order": "none", "kind_of_order_is_decided_in_this_method": true, "net_moment_μB_per_formula_unit": 0.0}, "ground_state": {"method": "r²SCAN+rVV10", "program": "dft", "energy_above_hull_meV_per_atom": 316}, "notes_on_the_results": {"notes": ["No moments survive from a start with parallel spins."]}}